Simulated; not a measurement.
{"formula": "LaYTe3", "space_group": "Cmcm", "property": "point defect", "of": {"defect": "interstitial H"}, "method": {"name": "HSE06 supercell at one k-point, with the atoms held where r²SCAN+rVV10 left them after a search in PBEsol, and corrected for its size", "program": "VASP 6.6.1, with our DFT code for the band gap and the permittivities, and pydefect 0.10.1 for the correction", "known_error": "Hydrogen's levels were 0.09 eV from measured ones on average in eight semiconductors."}, "notes": ["Charges from +1 to −1 were calculated, in a supercell of 50 atoms whose images lie 10.9 Å apart. There, at one mean-value k-point, away from Γ, VASP relaxed twelve defect structures with PBEsol, and then, with r²SCAN+rVV10, the best at each charge that the defect held. A relaxation stops, often at its first step in the second functional, once it is predicted to gain under 4 meV more in the first or 8 meV in the second, and that gain is counted. One that runs out of steps may have up to 50 meV left. The size correction (after Kumagai and Oba) uses a static permittivity of 17 to 20 by axis.", "Only its likeliest places were calculated, so a lower one may have been missed. Only the nearest neighbours are listed, so longer bonds may be left out.", "The remaining notes are on the crystal's structure and ground state.", "With spin–orbit coupling a gap in r²SCAN+rVV10 is usually too narrow, so it needn't be nearer the real one than the gap without."], "caution": "Some of these results are doubtful; see the notes after them.", "values": {"host_band_gap_eV": 0.57, "stable_charges": null, "transition_levels": [{"charges": "+1/-1", "above_valence_band_eV": null, "below_conduction_band_eV": null}]}, "structure": {"cell": {"a": 4.362, "b": 14.216, "c": 10.85}, "sites": [["La", "4c", 0, 0.25, 0.25], ["Y", "4a", 0, 0, 0], ["Te", "4c", 0, 0.9134, 0.25], ["Te", "8f", 0, 0.3549, 0.562]], "relaxed_in": "r²SCAN+rVV10", "starting_structure": "a calculated one from the Alexandria database"}, "ground_state": {"method": "r²SCAN+rVV10", "program": "our DFT code", "energy_above_hull_meV_per_atom": 5, "magnetic_order": "none"}, "notes_on_the_results": {"notes": ["VASP then ran HSE06 on two of the defect's structures and on the perfect cell, with the atoms held. Those are the states that were stable in r²SCAN or might become so, and the hybrid hasn't tested any other charge. The valence-band top is the perfect cell's highest level, moved by r²SCAN's step from its k-point to the true top, and the gap of 0.6 eV is HSE06's by our DFT code. These values leave out spin–orbit coupling, which narrows the ground state's gap by 0.17 eV.", "As the Fermi level rises through the gap, the defect's charge seems to go from +1 to −1. (+1/−1) isn't settled: at a charge of 0, its electron might trap itself in so polar a crystal, and no distortion that would trap it was calculated. Whatever that state's energy, the charges +1 and −1 cross 0.34 eV above the valence-band top and 0.23 eV below the conduction-band bottom, so the donor level is at least that deep. The charge of −1 may not be stable at all, since the state at a charge of 0 may lie lower.", "Counting from the valence-band top, the study from r²SCAN+rVV10's energies, in the same gap, has (+1/−1) at 0.27 eV.", "At a charge of +1, it has 1 Te at 1.69 Å. At a charge of −1, it has 1 Y at 2.04 Å and 1 La at 2.21 Å.", "Much of the conduction-band bottom lies on La, whose 4f levels r²SCAN+rVV10 misplaces, so the defect's levels are less sure than usual.", "The remaining notes are on the crystal's structure and ground state.", "In r²SCAN+rVV10, a gap as narrow as this crystal's is often half the real one, or less."]}, "run_times": {"this_property": ["Our DFT code, r²SCAN single point, 2 runs (10 atoms): 12 s (48 k-points) and 18 s (108 k-points) on 4 vCPUs (AMD EPYC).", "Our DFT code, r²SCAN single point with band energies (10 atoms, 80 k-points, bands at 102 k-points): 14 s on 16 vCPUs (AMD EPYC).", "Our DFT code, r²SCAN single point with band energies (10 atoms, 80 k-points, bands at 19 k-points): 16 s on 4 vCPUs (AMD EPYC).", "Our DFT code, HSE06 single point with band energies (10 atoms, 48 k-points, bands at 1 k-point): 4.0 min on 16 vCPUs (AMD EPYC).", "Our DFT code, r²SCAN single point with band energies (10 atoms, 81 k-points, bands at 4 k-points): 12 s on 4 vCPUs (AMD EPYC).", "Our DFT code, r²SCAN DFPT Γ-point phonons, permittivity and Born charges with their ground state (10 atoms, 108 k-points, further k-points of its own for the field's response): 1.9 min on 16 vCPUs (AMD EPYC).", "pydefect, finite-size charge corrections, 14 runs: 2 to 3 s each on 4 vCPUs (AMD EPYC), summing to 36 s.", "Its runs, timed or not, include those on the perfect crystal, and the semilocal search for the defect's structures."]}}